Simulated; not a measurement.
{"formula": "Nb2GeC", "space_group": "P6_3/mmc", "property": "relaxed structure and formation energy", "method": {"name": "r²SCAN", "program": "dft", "known_error": "On alloys and other crystals with few anions or none in our tests, it missed measured formation enthalpies by 0.05 eV per atom and volumes by 1.5% on average. Its competing phases and elements may have used any of our builds. Put on one zero, their energies agreed within 0.13 meV per atom in nine of ten, but about one magnetic run in fifty ended in another state."}, "notes": ["A learned potential took the relaxation's first steps, and DFT finished it. No distortion of lower symmetry was looked for, except any that an order of spins or orbitals brings, so the crystal may be unstable against one.", "The hull is built from a list of measured and predicted phases of these elements, in the same method. Most of those were relaxed by a learned potential and then loosely by DFT, which in a few left the potential's cell as it was.", "In our tests the cohesive energies of 22 transition metals missed by 0.4 eV per atom on average, and a compound carries its elements' errors in proportion.", "The states at the Fermi level are averaged over about 0.1 eV.", "The formation energy is relative to bcc Nb, diamond Ge and graphite.", "Our list of phases has no other structure of this formula, so none was compared.", "The relaxed crystal is itself among the listed phases, one from the Materials Project."], "values": {"formation_energy_eV_per_atom": -0.597, "energy_above_hull_meV_per_atom": 0, "cohesive_energy_eV_per_atom": 6.69, "band_gap_eV": 0.0, "states_at_fermi_level_per_eV_per_atom": 0.33, "unenhanced_sommerfeld_coefficient_mJ_per_K2_per_mol_of_atoms": 0.77, "density_g_per_cm3": 7.82, "volume_Å3_per_atom": 14.35, "magnetic_order": "none", "dimensions_of_bonding": 3, "is_polar": false, "nearest_neighbours_Å": {"Nb–C": 2.21, "Nb–Ge": 2.71}, "neighbours": {"Nb": "3 C at 2.21 Å, 3 Ge at 2.71 Å and 9 Nb (3 at 2.99 and 6 at 3.27 Å)", "Ge": "6 Nb at 2.71 Å [trigonal prism]", "C": "6 Nb at 2.21 Å [CNb₆ octahedron, angles 85 to 95°]"}, "shortest_distances_of_other_pairs_Å": {"Ge–Ge": 3.27}, "lowest_mixture_of_other_formulas": [{"formula": "Nb5Ge3C", "space_group": "P6_3/mcm", "share_of_atoms": 0.474, "formation_energy_eV_per_atom": -0.606, "structure_is_from": "OQMD"}, {"formula": "Nb6C5", "space_group": "P3_112", "share_of_atoms": 0.434, "formation_energy_eV_per_atom": -0.702, "structure_is_by_analogy": true}, {"formula": "Ge", "share_of_atoms": 0.092}], "energy_above_that_mixture_meV_per_atom": -5}, "measured": ["Measured: band gap 0 eV (a metal, no gap).", "Measured: density 7.7 g/cm³ (theoretical density from lattice parameters)."], "structure": {"cell": {"a": 3.265, "c": 12.437}, "sites": [["Nb", "4f", "1/3", "2/3", 0.5934], ["Ge", "2c", "1/3", "2/3", 0.25], ["C", "2a", 0, 0, 0]], "relaxed_in": "r²SCAN", "before_relaxation": {"source": "a calculated one from the Materials Project", "space_group": "P6_3/mmc", "cell": {"a": 3.279, "c": 12.463}, "sites": [["Nb", "4f", "1/3", "2/3", 0.5939], ["Ge", "2c", "1/3", "2/3", 0.25], ["C", "2a", 0, 0, 0]]}}, "notes_on_the_results": {"notes": ["Through its 3 C, Nb shares edges with 3 Nb, and corners with 9 Nb (Nb–C–Nb 95 to 180°). That count leaves out Ge.", "No lower state came from starting with parallel spins."]}, "run_times": {"relaxation_and_ground_state": ["The learned potential PET-MAD, first guess at the structure, which DFT may not use (8 atoms): 10 s on 4 vCPUs (AMD EPYC).", "r²SCAN single point, 5 runs (8 atoms): from 5 s (363 k-points, spin-polarised, light settings) to 10 s (900 k-points) on 4 vCPUs, summing to 39 s.", "r²SCAN relaxation (8 atoms, 432 k-points, 5 steps): 9 s on 4 vCPUs (Intel Xeon 6975P-C).", "r²SCAN single point with band energies (8 atoms, 576 k-points, bands at 184 k-points): 11 s on 4 vCPUs (AMD EPYC).", "Together these used 4.6 vCPU-minutes."]}}